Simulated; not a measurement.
{"material": "amorphous Zn₅₁In₃₁Al₁₈ oxide", "family": "amorphous oxide semiconductors", "design": {"base": "Zn", "second": "In", "second_percent": 31, "third": "Al", "third_percent": 18, "fourth": null, "fourth_percent": 0}, "nominal_atomic_percent": {"Al": 8.02, "In": 13.81, "O": 55.46, "Zn": 22.72}, "method": "The learned potential PET-MAD-S 1.6 cooled 6 melts of about 101 atoms (starting temperature 2900 to 3300 K) at 63 to 72 K/ps, with its pressure corrected to DFT's, to 45% of their starting temperature, and then to 300 K in a few ps. r²SCAN+rVV10 then relaxed each glass's atoms and volume at 0 K. Springs kept the hot anions from pairing. So fast a quench leaves more disorder than a real glass has, and the composition may really crystallise or unmix. VASP then calculated the cells in r²SCAN+rVV10 at one k-point, without spin. A cell counts as relaxed if no force is over 0.15 eV/Å. A learned potential proposes how the ions follow a strain or a field, and directions in which it slides are pinned. That can leave one cell's modulus a fifth too high. The moduli are Voigt's averages, an upper bound. Neighbours are counted within 1.32 times the cation's usual distance to its three nearest anions, and their means are over the cations. The mean bond length averages each kind of bond's median. The formation energy is from the elements' crystals and molecules, whose runs had their own cutoff and k-meshes, with no correction. The electrons' responses are plain r²SCAN's. ε∞ is from our DFT code, by perturbation theory on a 3×3×3 mesh, with the cells as VASP had relaxed them. The ions' part of κ is VASP's, with Born charges from a finite field at one k-point. The spectrum is VASP's, of independent electrons on a 3×3×3 mesh, with the empty bands raised by HSE06's shift. Tauc's line is fitted where α is 30,000 to 200,000 per cm, and no gap is given where it ends well below the cells' lowest transitions. The index is at 633 nm, from our DFT code's ε∞, with that spectrum's dispersion.", "check_against_measurements": {"summary": "Against measurements on dense films and bulk glasses of oxides and oxynitrides, this method's mean error, and its root-mean-square error in a change, were: density 1% low and 5% (45 cases); Young's modulus 18% low and 21% (29 cases); index 1% high and 3% (34 cases); dielectric constant κ 3% low and 37% (76 cases); Tauc gap 13% low and 23% (31 cases, and 1 with no value). Over amorphous materials of all sorts, they were 1% high and 2% for 50 bond lengths, and 1% high and 13% for 53 coordination numbers. No formation energy or thermal conductivity was compared. Those cases had ε∞ from VASP's finite field at one k-point, so the index and κ with our DFT code's ε∞ haven't been compared with measurements.", "properties": {"density": {"bar": "met", "least_change_taken_as_resolved": "12%"}, "Young's modulus": {"bar": "missed, with an error in a change of 21% (23% among films), against a bar of 11% and 64% for predicting no change", "least_change_taken_as_resolved": "26%"}, "refractive index": {"bar": "missed, with an error in a change of 4.1% among films, against a bar of 3.5% and 19% for predicting no change", "least_change_taken_as_resolved": "7%"}, "dielectric constant κ": {"bar": "missed, with an error in a change of 37% (45% among films), against a bar of 15% and 90% for predicting no change", "least_change_taken_as_resolved": "57%"}, "mean bond length": {"bar": "missed, with an error in a change of 2.7% among films, against a bar of 2% and 22% for predicting no change", "least_change_taken_as_resolved": "4%"}, "mean coordination number": {"bar": "missed, with an error in a change of 13% (15% among films), against a bar of 10% and 69% for predicting no change", "least_change_taken_as_resolved": "17%"}}}, "density_g_per_cm3": {"mean": 5.597, "standard_error": 0.056, "cells": 6}, "youngs_modulus_gpa": {"mean": 102.119, "standard_error": 4.712, "cells": 6}, "refractive_index": {"mean": 2.049, "standard_error": 0.011, "cells": 4}, "static_dielectric_constant": {"mean": 13.213, "standard_error": 0.432, "cells": 4}, "mean_coordination": {"mean": 4.619, "standard_error": 0.045, "cells": 6}, "mean_bond_length_angstrom": {"mean": 2.015, "standard_error": 0.004, "cells": 6}, "formation_energy_ev_per_atom": {"mean": -1.946, "standard_error": 0.004, "cells": 6}, "reuss_lower_bound_on_youngs_modulus_gpa": 95.214, "neighbours": {"Al": {"O": {"number": 4.229, "median_distance_angstrom": 1.776}}, "In": {"O": {"number": 5.464, "median_distance_angstrom": 2.153}}, "O": {"Al": {"number": 0.604, "median_distance_angstrom": 1.776}, "In": {"number": 1.366, "median_distance_angstrom": 2.153}, "Zn": {"number": 1.741, "median_distance_angstrom": 1.989}}, "Zn": {"O": {"number": 4.239, "median_distance_angstrom": 1.989}}}, "notes_on_the_results": {"remarks": ["HSE06's highest filled and lowest empty levels at Γ, which may be a defect's, lie 2.66, 2.63, 2.64, 2.42 eV apart in the cells. It puts the six levels on each side of the gap 1.21 eV further apart, on average, than r²SCAN does.", "No Tauc gap is given, since the fitted line ends below the cells' lowest transitions.", "The cells' own indices are 2.041, 2.052, 2.026, 2.078, and those cells' mean density is 5.602 g/cm³."]}, "run_times": ["r²SCAN response to a field in our DFT code, 4 runs (101 atoms): 26 to 33 s each on one H100."]}